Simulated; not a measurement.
{"material": "amorphous SiO₂/largely crystalline HfO₂ with an oxide layer of 50% Be and 50% La, at 3.6×10¹⁴ cations/cm²", "family": "thinner and thicker dipole layers between amorphous silica and largely crystalline hafnia", "design": {"dopant": "La", "codopant": "Be", "share": 50, "cations": 4}, "added_cations_1e14_per_cm2": {"Be": 1.81, "La": 1.81}, "method": "Learned potentials made this structure. NEP89 quenched the two films, and PET-MAD relaxed them, and then, with every mass set to 25 u, melted the middle of the stack at 5000 K, held it at 3200 K for 4.5 ps, cooled it to 1400 K in 9 ps and then to 100 K, and relaxed it. r²SCAN at 500 eV (PAW, Γ point, dipole correction) then relaxed it for up to 12 steps, towards 0.12 eV/Å. Atoms tagged 0 stayed where the potentials put them, and those tagged 2 moved as one body. The undoped stacks' and crystalline oxides' values were calculated beforehand in the DFT code, with the same PAW files. A threshold shift is the vacuum step of a blank, which is the same stack with a layer of HfO₂, less this stack's. The blank's layer has as many cations as this one. What HSE06 adds to the blank is taken from a blank with eight. No cell was tested for whether bonds still join the silica to the hafnia.", "check_against_measurements": "At this dose the method failed its check. With La, Al and Y, mean shifts from the blank were 0.165 V off, where predicting no shift gives 0.166, though the three came out in the measured order. From the stack with no layer, which wasn't the check's zero, they were 0.05 V off. The measured values were interpolated or scaled from other doses, and the other elements and quantities are unchecked at this one. No measured shift was compared for Be. Measured with La alone, in other stacks: −55 mV for each 10¹⁴/cm² (Suarez-Segovia et al., IEEE Electron Device Letters), and −0.35 V from a cap of unknown dose (Sato et al., VLSI Symposium 2008).", "limits": "There is no silicon channel, gate metal or fixed charge, and the layer was put at the interface by hand. The potentials have no explicit long-range electrostatics. PET-MAD's energies favour large dipoles more than r²SCAN's do, so it probably exaggerates differences between layers. The slab's free faces can set its gap. The melt's height is fixed by an assumed volume for each oxide, which the added thickness mostly repeats.", "note": "This is one small glass. Its step scatters from glass to glass by 0.6 to 1.2 V, depending on the layer, so only the mean of many is a prediction. A state's shares are as the DFT code divides it among the atoms, and another division would give other shares.", "zero_of_the_shifts": "The blank only adds HfO₂ to HfO₂, which should shift nothing, yet its vacuum step lies 0.21 ± 0.05 V from that of the stack with no layer, for an unknown cause. So the zero of these shifts is unsure by about that much, and those from the blank were mostly more negative than the measured ones.", "threshold_shift_of_all_cells_V": {"mean": -0.301, "standard_error": 0.077, "cells": 127, "mean_from_the_stack_with_no_layer": -0.089}, "r2SCAN": {"vacuum_step_hafnia_less_silica_eV": -0.687, "slab_gap_eV": 4.307, "highest_filled_state_shares": {"O": 0.95, "Si": 0.0, "Hf": 0.05, "Be": 0.0, "La": 0.0}, "lowest_empty_state_shares": {"O": 0.52, "Si": 0.07, "Hf": 0.28, "Be": 0.02, "La": 0.11}, "threshold_shift_V": -0.984, "largest_force_left_eV_per_angstrom": 0.08, "dopants": {"Be": {"effective_coordination_number": 2.7, "oxygen_bond_angstrom": 1.553, "share_of_its_oxygens_on_Si": 0.5, "share_of_its_oxygens_on_Hf": 0.5}, "La": {"effective_coordination_number": 5.63, "oxygen_bond_angstrom": 2.401, "share_of_its_oxygens_on_Si": 0.33, "share_of_its_oxygens_on_Hf": 0.75}}, "Si_O_Si_bridges": 43, "oxygens_on_one_Si": 10, "O_O_bonds": 0}, "structure_from_the_learned_potentials": {"cell_angstrom": [10.5, 10.5, 28.0], "elements": "O Si O O O O O O O O O O O Si Si Si O O Si Si O O O O Si Si O Si Si O Si O Si O O O O Si O Si Si O O O Si O O O O O Si O O O O O O O Si O Si O Si O O Si Si Si Si O O O Hf O O Hf Hf O O O O O O O O O O O O Hf O O O Hf O Hf O O O O O O Hf O Hf O O Hf Hf Hf O O Hf O O O Hf Hf O O O O Hf O Hf Hf O Hf O Hf O Hf O O Hf Hf O O O Hf O O O Hf Be O O O Be O La O La", "tags": "011001110001000011001101111100011001001110000010100101100001111000110011111211222221112122211112112122211122112122221122112121221122211222111212111111111", "positions_angstrom": [[9.02, 7.674, 6.263], [7.716, 7.934, 12.257], [2.692, 7.288, 11.262], [6.569, 7.898, 8.873], [5.704, 0.952, 7.914], [4.275, 5.364, 15.253], [7.206, 6.429, 12.422], [2.543, 1.926, 9.675], [7.184, 9.766, 6.325], [5.627, 4.313, 5.697], [6.888, 3.154, 7.582], [1.248, 3.456, 11.508], [9.786, 10.264, 6.222], [10.114, 6.482, 6.601], [3.222, 9.884, 6.543], [6.782, 3.162, 5.953], [8.831, 8.266, 13.367], [0.567, 9.399, 12.584], [4.653, 4.762, 6.962], [9.652, 3.538, 6.237], [5.549, 5.928, 10.468], [0.707, 5.971, 10.678], [3.261, 10.345, 8.095], [5.828, 2.752, 9.964], [5.867, 5.651, 12.007], [2.164, 6.241, 10.018], [1.975, 9.89, 10.36], [0.094, 4.626, 11.413], [9.175, 4.836, 8.859], [6.327, 1.685, 5.463], [5.993, 0.391, 6.391], [7.159, 10.306, 10.193], [9.602, 9.706, 13.277], [0.166, 2.249, 6.096], [3.303, 5.57, 6.538], [3.917, 2.816, 15.049], [5.41, 5.811, 7.928], [2.508, 6.942, 6.955], [6.567, 9.113, 12.392], [5.442, 2.69, 11.522], [7.692, 8.908, 9.524], [2.224, 7.022, 8.548], [3.272, 8.268, 6.463], [9.987, 6.098, 8.193], [8.67, 9.215, 6.753], [1.891, 0.118, 5.922], [8.374, 8.091, 10.768], [4.352, 3.371, 7.799], [6.127, 1.34, 12.12], [10.084, 5.055, 5.791], [0.534, 0.724, 6.625], [9.559, 4.16, 10.266], [1.067, 7.062, 6.244], [10.013, 10.223, 14.74], [6.001, 4.025, 12.377], [8.748, 9.251, 8.375], [8.274, 3.358, 5.382], [9.363, 3.619, 7.821], [5.638, 2.512, 8.388], [3.84, 2.862, 11.67], [7.095, 0.064, 11.807], [4.652, 6.282, 12.797], [2.601, 3.226, 10.644], [4.597, 10.316, 5.823], [0.81, 0.624, 8.255], [6.348, 6.304, 9.128], [3.133, 1.903, 16.168], [3.12, 6.813, 12.848], [2.168, 0.381, 9.144], [7.698, 5.417, 9.123], [5.812, 9.016, 16.68], [2.875, 4.744, 9.971], [5.796, 3.969, 14.915], [0.489, 8.578, 18.946], [8.78, 6.5, 17.791], [2.056, 0.725, 22.186], [1.898, 9.805, 18.419], [0.479, 3.692, 15.108], [3.805, 7.124, 22.618], [3.804, 9.931, 22.558], [7.303, 9.932, 22.566], [7.306, 1.874, 22.616], [3.805, 4.681, 22.563], [7.386, 3.792, 18.9], [3.647, 0.657, 17.072], [0.707, 0.422, 17.269], [9.045, 4.728, 20.61], [9.239, 8.86, 16.816], [9.054, 7.449, 20.802], [9.054, 0.727, 22.188], [5.554, 9.976, 20.604], [1.962, 5.725, 16.559], [3.739, 5.996, 18.472], [5.469, 10.063, 18.391], [3.755, 8.989, 18.856], [2.055, 5.976, 22.19], [10.152, 6.58, 15.419], [6.121, 6.43, 17.506], [9.044, 9.976, 20.604], [3.064, 8.091, 13.808], [7.303, 4.683, 22.572], [5.554, 4.727, 20.609], [5.556, 0.726, 22.19], [9.027, 1.243, 16.648], [5.448, 4.818, 18.539], [7.067, 8.841, 18.955], [3.805, 1.872, 22.616], [0.306, 3.312, 21.09], [9.38, 4.97, 14.729], [2.222, 4.695, 18.45], [2.053, 4.723, 20.608], [7.399, 5.105, 14.797], [3.807, 8.561, 21.087], [2.056, 2.197, 20.798], [5.555, 7.448, 20.805], [2.052, 9.972, 20.603], [7.463, 7.954, 17.292], [9.231, 4.747, 18.554], [0.303, 9.931, 22.556], [0.306, 7.124, 22.616], [2.326, 3.127, 16.988], [9.843, 4.892, 12.79], [0.306, 8.56, 21.086], [1.886, 8.516, 16.762], [7.305, 3.317, 21.093], [0.198, 7.298, 17.227], [7.306, 7.125, 22.618], [3.806, 3.312, 21.09], [0.292, 3.293, 18.682], [0.229, 2.392, 16.726], [0.307, 1.872, 22.615], [9.054, 5.978, 22.193], [5.557, 2.199, 20.804], [5.762, 3.748, 16.894], [2.431, 4.507, 15.052], [5.556, 5.977, 22.194], [9.055, 2.2, 20.802], [0.304, 4.682, 22.561], [9.051, 3.813, 16.724], [7.383, 2.398, 16.99], [3.862, 3.534, 19.036], [2.055, 7.446, 20.8], [6.423, 1.196, 18.157], [7.305, 8.566, 21.09], [9.66, 10.318, 16.412], [6.817, 2.288, 15.116], [0.506, 5.852, 18.649], [8.607, 0.223, 12.442], [1.488, 9.05, 11.428], [1.842, 1.465, 15.258], [1.814, 9.77, 14.782], [2.22, 5.568, 13.363], [4.054, 7.275, 16.556]]}, "structure_after_r2SCAN": {"cell_angstrom": [10.5, 10.5, 28.0], "elements": "O Si O O O O O O O O O O O Si Si Si O O Si Si O O O O Si Si O Si Si O Si O Si O O O O Si O Si Si O O O Si O O O O O Si O O O O O O O Si O Si O Si O O Si Si Si Si O O O Hf O O Hf Hf O O O O O O O O O O O O Hf O O O Hf O Hf O O O O O O Hf O Hf O O Hf Hf Hf O O Hf O O O Hf Hf O O O O Hf O Hf Hf O Hf O Hf O Hf O O Hf Hf O O O Hf O O O Hf Be O O O Be O La O La", "tags": "011001110001000011001101111100011001001110000010100101100001111000110011111211222221112122211112112122211122112122221122112121221122211222111212111111111", "positions_angstrom": [[9.02, 7.674, 6.263], [7.753, 7.945, 12.286], [2.674, 7.293, 11.245], [6.569, 7.898, 8.873], [5.704, 0.952, 7.914], [4.582, 5.281, 15.124], [7.243, 6.436, 12.446], [2.593, 1.917, 9.654], [7.184, 9.766, 6.325], [5.627, 4.313, 5.697], [6.888, 3.154, 7.582], [1.271, 3.421, 11.451], [9.786, 10.264, 6.222], [10.114, 6.482, 6.601], [3.222, 9.884, 6.543], [6.782, 3.162, 5.953], [8.863, 8.287, 13.397], [0.597, 9.34, 12.544], [4.653, 4.762, 6.962], [9.652, 3.538, 6.237], [5.576, 5.897, 10.464], [0.723, 5.934, 10.642], [3.261, 10.345, 8.095], [5.848, 2.755, 9.958], [5.914, 5.659, 12.005], [2.177, 6.23, 10.007], [1.988, 9.88, 10.348], [0.123, 4.592, 11.386], [9.175, 4.836, 8.859], [6.327, 1.685, 5.463], [5.993, 0.391, 6.391], [7.154, 10.296, 10.199], [9.665, 9.716, 13.264], [0.166, 2.249, 6.096], [3.303, 5.57, 6.538], [4.279, 2.707, 14.987], [5.41, 5.811, 7.928], [2.508, 6.942, 6.955], [6.596, 9.12, 12.415], [5.475, 2.696, 11.519], [7.696, 8.903, 9.535], [2.224, 7.022, 8.548], [3.272, 8.268, 6.463], [9.987, 6.098, 8.193], [8.67, 9.215, 6.753], [1.891, 0.118, 5.922], [8.379, 8.085, 10.776], [4.352, 3.371, 7.799], [6.157, 1.346, 12.122], [10.084, 5.055, 5.791], [0.534, 0.724, 6.625], [9.551, 4.15, 10.263], [1.067, 7.062, 6.244], [10.108, 10.282, 14.7], [6.056, 4.03, 12.365], [8.748, 9.251, 8.375], [8.274, 3.358, 5.382], [9.363, 3.619, 7.821], [5.638, 2.512, 8.388], [3.874, 2.877, 11.66], [7.129, 0.064, 11.816], [4.703, 6.345, 12.734], [2.64, 3.222, 10.62], [4.597, 10.316, 5.823], [0.81, 0.624, 8.255], [6.348, 6.304, 9.128], [3.459, 1.808, 16.082], [3.164, 6.811, 12.813], [2.168, 0.381, 9.144], [7.698, 5.417, 9.123], [6.205, 8.93, 16.613], [2.909, 4.743, 9.953], [6.137, 3.883, 14.878], [0.907, 8.508, 18.886], [9.16, 6.429, 17.794], [2.458, 0.627, 22.125], [2.307, 9.746, 18.331], [0.789, 3.629, 15.058], [4.207, 7.026, 22.557], [4.207, 9.833, 22.498], [7.706, 9.835, 22.505], [7.709, 1.776, 22.556], [4.208, 4.583, 22.503], [7.762, 3.696, 18.841], [3.906, 0.562, 17.021], [1.034, 0.295, 17.143], [9.448, 4.63, 20.549], [9.636, 8.78, 16.771], [9.457, 7.351, 20.742], [9.457, 0.629, 22.128], [5.956, 9.878, 20.544], [2.309, 5.651, 16.504], [4.11, 5.918, 18.389], [5.879, 9.927, 18.356], [4.146, 8.899, 18.785], [2.458, 5.878, 22.13], [10.479, 6.531, 15.4], [6.495, 6.353, 17.442], [9.447, 9.878, 20.544], [3.132, 8.098, 13.747], [7.706, 4.586, 22.511], [5.957, 4.63, 20.548], [5.959, 0.628, 22.129], [9.344, 1.182, 16.767], [5.82, 4.764, 18.491], [7.479, 8.729, 18.883], [4.208, 1.774, 22.555], [0.708, 3.214, 21.03], [9.676, 4.92, 14.753], [2.605, 4.604, 18.388], [2.455, 4.625, 20.547], [7.699, 5.075, 14.815], [4.21, 8.463, 21.027], [2.458, 2.099, 20.738], [5.958, 7.351, 20.744], [2.455, 9.874, 20.542], [7.853, 7.857, 17.201], [9.612, 4.665, 18.507], [0.706, 9.833, 22.495], [0.709, 7.026, 22.555], [2.674, 3.049, 16.907], [9.939, 4.858, 12.785], [0.708, 8.463, 21.026], [2.277, 8.428, 16.713], [7.708, 3.219, 21.032], [0.589, 7.209, 17.214], [7.709, 7.027, 22.558], [4.208, 3.214, 21.029], [0.676, 3.202, 18.609], [0.562, 2.313, 16.665], [0.71, 1.774, 22.554], [9.456, 5.88, 22.133], [5.96, 2.101, 20.744], [6.082, 3.69, 16.852], [2.742, 4.429, 14.999], [5.959, 5.879, 22.133], [9.458, 2.102, 20.741], [0.707, 4.584, 22.501], [9.396, 3.751, 16.676], [7.706, 2.34, 16.988], [4.242, 3.459, 18.972], [2.458, 7.348, 20.74], [6.689, 1.125, 18.09], [7.707, 8.468, 21.03], [9.963, 10.274, 16.46], [7.21, 2.243, 15.085], [0.89, 5.754, 18.614], [8.65, 0.215, 12.419], [1.544, 8.996, 11.411], [2.156, 1.42, 15.163], [1.892, 9.717, 14.768], [2.347, 5.529, 13.352], [4.422, 7.208, 16.469]]}, "run_times": ["melt and quench of 2 cells with the learned potential PET-MAD, 64 runs (153 atoms): 1,815 to 4,744 s each on 4 vCPUs (AMD EPYC, Intel Xeon).", "r²SCAN relaxation, 127 runs (153 atoms): 96 to 649 s each on 16 vCPUs (AMD EPYC, Intel Xeon).", "HSE06 single point, 4 runs (153 atoms): 370 to 755 s each on 16 vCPUs (AMD EPYC, Intel Xeon)."]}